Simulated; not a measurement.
{"formula": "Ag2O3", "space_group": "Fdd2", "property": "Bader charges", "method": {"name": "r²SCAN, with Bader's analysis of the density", "program": "our DFT code", "known_error": "In our tests on over 100 crystals, our DFT code's and VASP's mean charges of an element differed by 0.01 e in the median, and by about 0.3 e at most, in perchlorates, where our DFT code's match a calculation with all the electrons."}, "notes": ["A Bader charge is not an oxidation state: in a salt it's usually smaller, and in an alloy it also counts how the atoms share the space.", "Our own script averages the atoms' charges, and gives any maximum of the density on a bond between two like atoms of a non-metal or metalloid to those atoms.", "The remaining notes are on the crystal's structure and ground state.", "In our tests on oxides and fluorides of Cu or Ag that is beyond divalent, the gap in r²SCAN was typically 45 to 65% narrower than HSE06's, which may itself be too wide."], "values": {"mean_charges_e": {"Ag": 1.24, "O": -0.83}, "mean_basin_volumes_Å3": {"Ag": 13.9, "O": 11.6}}, "structure": {"cell": {"a": 10.497, "b": 12.904, "c": 3.694}, "sites": [["Ag", "16b", 0.1175, 0.2035, 0], ["O", "8a", 0, 0, 0.0864], ["O", "16b", 0.0173, 0.3323, 0.1198]], "relaxed_in": "r²SCAN", "starting_structure": "a measured one from the Crystallography Open Database"}, "ground_state": {"method": "r²SCAN", "program": "our DFT code", "energy_above_hull_meV_per_atom": 86, "magnetic_order": "none"}, "run_times": {"this_property": ["Our DFT code, r²SCAN single point with Bader charges (10 atoms, 375 k-points): 25 s on 4 vCPUs (AMD EPYC)."]}}